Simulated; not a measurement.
{"formula": "SmCu3Fe4O12", "space_group": "Im-3", "property": "shifts of the vibrations at Γ with pressure", "method": {"name": "harmonic modes at Γ, from force constants by displacements in r²SCAN+U, in cells with 2% less and more volume, with the shape and atoms relaxed, in the same magnetic order", "program": "Our DFT code, with our own scripts for the modes and their slopes", "known_error": "We haven't tested a magnet's slopes against measurement, but in 14 insulators without moments, half of 62 measured slopes, all under 10 cm⁻¹ per GPa, were met within 0.4."}, "notes": ["A Grüneisen parameter is −d ln ν/d ln V, and a slope is that times the frequency over the bulk modulus, both at zero pressure and 0 K.", "In our tests, two codes' Grüneisen parameters differed by up to 0.15 for lines above 170 cm⁻¹, and mostly by up to 0.4 for those from 90 to 150, and none under 90 was compared. For a line near 90 cm⁻¹ that pressure softens fast, they were −5.9 and −4.4.", "Polar modes are taken at their transverse frequencies.", "Our tests of these vibrations against measurement had no crystal with a partly filled 4f shell in the core.", "The remaining notes are on the crystal's structure and ground state.", "The measured crystal that matches it was made under high pressure, and may be only metastable at normal pressure.", "Sm is calculated as trivalent, with its 4f electrons held in the core, so their moment and levels are left out. Its PAW file is pslibrary's, regenerated with an added f projector that was set by agreement with VASP.", "r²SCAN binds monovalent Cu in oxides too weakly against divalent Cu and the metal, by about 0.1 eV for each Cu atom in our test against measurement. So it makes Cu₂O unstable against CuO and Cu, though the real one is stable. Sm's empty 4f level may really lie below the conduction band, and narrow the gap.", "In our tests on oxides, the gap in r²SCAN with a U missed measured ones by 0.5 eV on average, and was about as often too wide as too narrow.", "r²SCAN+U can choose the wrong magnetic order, or give one to a crystal that really has none."], "structure": {"cell": {"a": 7.385}, "sites": [["Sm", "2a", 0, 0, 0], ["Cu", "6b", 0, 0.5, 0.5], ["Fe", "8c", 0.25, 0.25, 0.25], ["O", "24g", 0, 0.1656, 0.31]], "relaxed_in": "r²SCAN+U (U = 2.5 eV on Fe)", "starting_structure": "a measured one from the Crystallography Open Database"}, "values": {"highest_mode_slope_cm-1_per_GPa": 4.2, "highest_mode_gruneisen_parameter": 1.48, "least_gruneisen_parameter_of_modes_from_50_cm-1": 0.2, "modes": [{"frequency_cm-1": 93, "symmetry": "Tu", "allowed_in": "infrared", "gruneisen_parameter": 4.5, "slope_cm-1_per_GPa": 2.0, "kinetic_energy_and_motion": "Sm 65%, Fe 16%"}, {"frequency_cm-1": 152, "symmetry": "Tu", "allowed_in": "infrared", "gruneisen_parameter": 0.2, "slope_cm-1_per_GPa": 0.2, "kinetic_energy_and_motion": "Cu 60%, Fe 25%"}, {"frequency_cm-1": 162, "symmetry": "Eu", "allowed_in": "neither Raman nor infrared", "gruneisen_parameter": 0.5, "slope_cm-1_per_GPa": 0.4, "kinetic_energy_and_motion": "Fe 93%"}, {"frequency_cm-1": 177, "symmetry": "Tu", "allowed_in": "infrared", "gruneisen_parameter": 0.54, "slope_cm-1_per_GPa": 0.5, "kinetic_energy_and_motion": "Cu 60%, O 28%"}, {"frequency_cm-1": 210, "symmetry": "Au", "allowed_in": "neither Raman nor infrared", "gruneisen_parameter": 0.48, "slope_cm-1_per_GPa": 0.5, "kinetic_energy_and_motion": "Fe 89%"}, {"frequency_cm-1": 233, "symmetry": "Tu", "allowed_in": "infrared", "gruneisen_parameter": 1.03, "slope_cm-1_per_GPa": 1.1, "kinetic_energy_and_motion": "Fe 57%, Cu 37%"}, {"frequency_cm-1": 246, "symmetry": "Tg", "allowed_in": "Raman", "gruneisen_parameter": 0.88, "slope_cm-1_per_GPa": 1.0, "kinetic_energy_and_motion": "O 100%"}, {"frequency_cm-1": 283, "symmetry": "Tu", "allowed_in": "infrared", "gruneisen_parameter": 1.45, "slope_cm-1_per_GPa": 1.9, "kinetic_energy_and_motion": "O 48%, Fe 45%"}, {"frequency_cm-1": 310, "symmetry": "Tu", "allowed_in": "infrared", "gruneisen_parameter": 1.67, "slope_cm-1_per_GPa": 2.5, "kinetic_energy_and_motion": "Fe 75%, O 17%"}, {"frequency_cm-1": 338, "symmetry": "Tu", "allowed_in": "infrared", "gruneisen_parameter": 0.97, "slope_cm-1_per_GPa": 1.6, "kinetic_energy_and_motion": "O 45%, Fe 31%, Cu 24%"}, {"frequency_cm-1": 354, "symmetry": "Eg", "allowed_in": "Raman", "gruneisen_parameter": 0.97, "slope_cm-1_per_GPa": 1.6, "kinetic_energy_and_motion": "O 100%"}, {"frequency_cm-1": 416, "symmetry": "Tu", "allowed_in": "infrared", "gruneisen_parameter": 0.85, "slope_cm-1_per_GPa": 1.7, "kinetic_energy_and_motion": "O 58%, Cu 31%"}, {"frequency_cm-1": 432, "symmetry": "Tg", "allowed_in": "Raman", "gruneisen_parameter": 2.23, "slope_cm-1_per_GPa": 4.6, "kinetic_energy_and_motion": "O 100%"}, {"frequency_cm-1": 463, "symmetry": "Ag", "allowed_in": "Raman", "gruneisen_parameter": 0.83, "slope_cm-1_per_GPa": 1.8, "kinetic_energy_and_motion": "O 100%"}, {"frequency_cm-1": 481, "symmetry": "Tg", "allowed_in": "Raman", "gruneisen_parameter": 1.7, "slope_cm-1_per_GPa": 3.9, "kinetic_energy_and_motion": "O 100%; stretches Cu–O"}, {"frequency_cm-1": 481, "symmetry": "Au", "allowed_in": "neither Raman nor infrared", "gruneisen_parameter": 2.41, "slope_cm-1_per_GPa": 5.5, "kinetic_energy_and_motion": "O 89%"}, {"frequency_cm-1": 490, "symmetry": "Tu", "allowed_in": "infrared", "gruneisen_parameter": 1.96, "slope_cm-1_per_GPa": 4.5, "kinetic_energy_and_motion": "O 86%"}, {"frequency_cm-1": 509, "symmetry": "Eu", "allowed_in": "neither Raman nor infrared", "gruneisen_parameter": 2.25, "slope_cm-1_per_GPa": 5.5, "kinetic_energy_and_motion": "O 93%"}, {"frequency_cm-1": 564, "symmetry": "Ag", "allowed_in": "Raman", "gruneisen_parameter": 1.2, "slope_cm-1_per_GPa": 3.2, "kinetic_energy_and_motion": "O 100%; stretches Cu–O"}, {"frequency_cm-1": 586, "symmetry": "Tu", "allowed_in": "infrared", "gruneisen_parameter": 1.47, "slope_cm-1_per_GPa": 4.1, "kinetic_energy_and_motion": "O 77%, Cu 23%; stretches Cu–O"}, {"frequency_cm-1": 588, "symmetry": "Tg", "allowed_in": "Raman", "gruneisen_parameter": 1.37, "slope_cm-1_per_GPa": 3.8, "kinetic_energy_and_motion": "O 100%"}, {"frequency_cm-1": 598, "symmetry": "Eg", "allowed_in": "Raman", "gruneisen_parameter": 1.2, "slope_cm-1_per_GPa": 3.4, "kinetic_energy_and_motion": "O 100%; stretches Cu–O"}, {"frequency_cm-1": 602, "symmetry": "Tu", "allowed_in": "infrared", "gruneisen_parameter": 1.48, "slope_cm-1_per_GPa": 4.2, "kinetic_energy_and_motion": "O 87%; stretches Cu–O"}], "bulk_modulus_GPa": 210}, "ground_state": {"method": "r²SCAN+U", "program": "our DFT code", "energy_above_hull_meV_per_atom": 6, "magnetic_order_without_4f_moments": "antiferromagnetic"}, "notes_on_the_results": {"notes": ["A separate calculation of its harmonic spectrum, by frozen waves, found no imaginary mode at its own wavevectors."]}, "run_times": {"this_property": ["Our DFT code, r²SCAN+U relaxation in a fixed cell, 3 runs (40 atoms, 5×5×5 k-mesh, spin-polarised): from 22 s (1 step) to 46 s (3 steps) on 16 vCPUs (AMD EPYC), summing to 1.8 min.", "Our DFT code, r²SCAN+U finite-difference Γ-point phonons with their ground state, 3 runs (40 atoms, 54 k-points, spin-polarised): 9.7 to 24 min each on 16 vCPUs, summing to 55 min.", "Together these used 15 vCPU-hours."]}}